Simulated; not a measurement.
{"formula": "C16H12BrNO3", "space_group": "P2_1", "property": "electric field gradients and quadrupole couplings", "method": {"name": "r²SCAN+rVV10", "program": "dft", "known_error": "In our tests on 74 crystals, 83 quadrupole couplings of various elements lay typically 10% from the measured ones, and within 25% four times in five, though small ones can be far off."}, "notes": ["The gradients are for atoms at rest. Vzz is the tensor's principal value of largest size. A coupling is the size of eQVzz/h, for the isotope's tabulated quadrupole moment Q (Stone, IAEA, INDC(NDS)-0833, 2021). A site's number counts its element's sites in the structure's order.", "Our tests had no ²H, and no ¹⁴N in a molecule. Where water or a CH₃, NH₃ or NH₄ group turns, a measured coupling is an average, and can be far smaller.", "The remaining notes are on the crystal's structure and ground state.", "In a crystal of molecules, the gap in r²SCAN+rVV10 was typically 35 to 45% narrower than by G₀W₀ in our tests."], "values": {"sites": {"C1": {"Vzz_1e21_V_per_m2": 2.14, "asymmetry": 0.51}, "C2": {"Vzz_1e21_V_per_m2": 3.59, "asymmetry": 0.16}, "C3": {"Vzz_1e21_V_per_m2": 2.71, "asymmetry": 0.29}, "C4": {"Vzz_1e21_V_per_m2": -2.57, "asymmetry": 0.64}, "C5": {"Vzz_1e21_V_per_m2": 4.85, "asymmetry": 0.07}, "C6": {"Vzz_1e21_V_per_m2": 3.42, "asymmetry": 0.1}, "C7": {"Vzz_1e21_V_per_m2": 2.73, "asymmetry": 0.71}, "C8": {"Vzz_1e21_V_per_m2": -3.74, "asymmetry": 0.48}, "C9": {"Vzz_1e21_V_per_m2": 3.96, "asymmetry": 0.27}, "C10": {"Vzz_1e21_V_per_m2": 3.09, "asymmetry": 0.06}, "C11": {"Vzz_1e21_V_per_m2": 2.38, "asymmetry": 0.28}, "C12": {"Vzz_1e21_V_per_m2": 3.05, "asymmetry": 0.13}, "C13": {"Vzz_1e21_V_per_m2": 3.05, "asymmetry": 0.13}, "C14": {"Vzz_1e21_V_per_m2": 2.49, "asymmetry": 0.56}, "C15": {"Vzz_1e21_V_per_m2": 2.9, "asymmetry": 0.14}, "C16": {"Vzz_1e21_V_per_m2": 2.93, "asymmetry": 0.09}, "H1": {"Vzz_1e21_V_per_m2": 2.88, "asymmetry": 0.05, "isotope": "2H", "quadrupole_coupling_size_MHz": 0.199, "highest_NQR_line_MHz": 0.152}, "H2": {"Vzz_1e21_V_per_m2": 3.0, "asymmetry": 0.2, "isotope": "2H", "quadrupole_coupling_size_MHz": 0.207, "highest_NQR_line_MHz": 0.166}, "H3": {"Vzz_1e21_V_per_m2": 2.86, "asymmetry": 0.06, "isotope": "2H", "quadrupole_coupling_size_MHz": 0.198, "highest_NQR_line_MHz": 0.151}, "H4": {"Vzz_1e21_V_per_m2": 2.9, "asymmetry": 0.04, "isotope": "2H", "quadrupole_coupling_size_MHz": 0.201, "highest_NQR_line_MHz": 0.152}, "H5": {"Vzz_1e21_V_per_m2": 2.55, "asymmetry": 0.05, "isotope": "2H", "quadrupole_coupling_size_MHz": 0.176, "highest_NQR_line_MHz": 0.134}, "H6": {"Vzz_1e21_V_per_m2": 2.85, "asymmetry": 0.05, "isotope": "2H", "quadrupole_coupling_size_MHz": 0.197, "highest_NQR_line_MHz": 0.15}, "H7": {"Vzz_1e21_V_per_m2": 2.88, "asymmetry": 0.06, "isotope": "2H", "quadrupole_coupling_size_MHz": 0.199, "highest_NQR_line_MHz": 0.152}, "H8": {"Vzz_1e21_V_per_m2": 2.87, "asymmetry": 0.05, "isotope": "2H", "quadrupole_coupling_size_MHz": 0.198, "highest_NQR_line_MHz": 0.151}, "H9": {"Vzz_1e21_V_per_m2": 2.76, "asymmetry": 0.06, "isotope": "2H", "quadrupole_coupling_size_MHz": 0.19, "highest_NQR_line_MHz": 0.146}, "H10": {"Vzz_1e21_V_per_m2": 2.93, "asymmetry": 0.05, "isotope": "2H", "quadrupole_coupling_size_MHz": 0.203, "highest_NQR_line_MHz": 0.155}, "H11": {"Vzz_1e21_V_per_m2": 2.81, "asymmetry": 0.07, "isotope": "2H", "quadrupole_coupling_size_MHz": 0.194, "highest_NQR_line_MHz": 0.149}, "H12": {"Vzz_1e21_V_per_m2": 2.84, "asymmetry": 0.07, "isotope": "2H", "quadrupole_coupling_size_MHz": 0.196, "highest_NQR_line_MHz": 0.151}, "O1": {"Vzz_1e21_V_per_m2": -12.2, "asymmetry": 0.74, "isotope": "17O", "quadrupole_coupling_size_MHz": 7.54, "highest_NQR_line_MHz": 2.08}, "O2": {"Vzz_1e21_V_per_m2": -17.7, "asymmetry": 0.33, "isotope": "17O", "quadrupole_coupling_size_MHz": 11.0, "highest_NQR_line_MHz": 3.22}, "O3": {"Vzz_1e21_V_per_m2": 16.1, "asymmetry": 0.76, "isotope": "17O", "quadrupole_coupling_size_MHz": 9.95, "highest_NQR_line_MHz": 2.74}, "N": {"Vzz_1e21_V_per_m2": -8.49, "asymmetry": 0.33, "isotope": "14N", "quadrupole_coupling_size_MHz": 4.19, "highest_NQR_line_MHz": 3.5}, "Br": {"Vzz_1e21_V_per_m2": 72.7, "asymmetry": 0.11, "Vzz_axis": "towards a neighbouring C", "isotope": "79Br", "quadrupole_coupling_size_MHz": 542, "highest_NQR_line_MHz": 272}}}, "structure": {"cell": {"a": 7.905, "b": 6.116, "c": 14.145, "beta": 103.04}, "sites": [["C", "2a", -0.009, 0, 0.1526], ["C", "2a", 0.0449, 0.7157, 0.8774], ["C", "2a", 0.0759, 0.3365, 0.087], ["C", "2a", 0.1315, 0.6577, 0.6265], ["C", "2a", 0.1364, 0.3605, 0.814], ["C", "2a", 0.1483, 0.9047, 0.1452], ["C", "2a", 0.2583, 0.3153, 0.6642], ["C", "2a", 0.2338, 0.241, 0.0843], ["C", "2a", 0.2623, 0.4545, 0.7566], ["C", "2a", 0.2318, 0.6899, 0.383], ["C", "2a", 0.2704, 0.0245, 0.111], ["C", "2a", 0.3123, 0.8888, 0.4121], ["C", "2a", 0.3175, 0.5321, 0.3405], ["C", "2a", 0.4356, 0.2736, 0.6444], ["C", "2a", 0.5169, 0.0741, 0.6733], ["C", "2a", 0.5216, 0.4307, 0.6012], ["H", "2a", 0.0467, 0.503, 0.0636], ["H", "2a", 0.084, 0.4043, 0.5261], ["H", "2a", 0.1665, 0.7922, 0.8739], ["H", "2a", 0.1033, 0.6555, 0.3939], ["H", "2a", 0.196, 0.1586, 0.6711], ["H", "2a", 0.1762, 0.7376, 0.1688], ["H", "2a", 0.2465, 1.0111, 0.4464], ["H", "2a", 0.2551, 0.3763, 0.3186], ["H", "2a", 0.3916, 0.4593, 0.8039], ["H", "2a", 0.3906, 0.9489, 0.1041], ["H", "2a", 0.449, 0.9518, 0.7064], ["H", "2a", 0.4587, 0.5847, 0.5766], ["O", "2a", 0.0562, 0.8165, 0.5847], ["O", "2a", 0.1459, 0.1652, 0.8304], ["O", "2a", 0.2184, 0.6715, 0.7214], ["N", "2a", 0.1471, 0.4551, 0.5936], ["Br", "2a", 0.4084, 0.4157, 0.0486]], "relaxed_in": "r²SCAN+rVV10", "starting_structure": "a measured one from the Crystallography Open Database"}, "ground_state": {"method": "r²SCAN+rVV10", "program": "dft", "energy_above_hull_meV_per_atom": 256, "magnetic_order": "none"}, "notes_on_the_results": {"notes": ["Among the atoms of Br, Vzz lies along 2 different directions.", "By Löwdin's projections, Br's p orbital along the axis of Vzz holds 1.21 electrons, and the two across it 1.94 each on average. These counts move charge from anions to cations, so they compare only between sites with like neighbours, and to about 0.03 electron. In our tests such counts followed large changes of a gradient, but not always those of about 10%.", "The remaining notes are on the crystal's structure and ground state.", "Its volume ends 7% smaller than in the measured structure from which it began. The calculation leaves out thermal and zero-point expansion."]}, "run_times": {"this_property": ["r²SCAN+rVV10 single point with electric field gradients (66 atoms, 60 k-points): 62 s on 16 vCPUs (Intel Xeon).", "r²SCAN+rVV10 single point (66 atoms, 60 k-points): 26 s on 16 vCPUs (AMD EPYC).", "Together these used 23 vCPU-minutes."]}}